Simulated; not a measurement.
{"formula": "Sr2MnZn2As2O2", "space_group": "I4/mmm", "property": "electric field gradients and quadrupole couplings", "method": {"name": "r²SCAN", "program": "dft", "known_error": "In our tests on 74 crystals, none a known magnet or with a U, 83 quadrupole couplings lay typically 10% from the measured ones, but small ones can be far off, and in four salts with nearly degenerate d orbitals Fe's Mössbauer splittings were mostly 1.6 to 3 times too large."}, "notes": ["The gradients are for atoms at rest. Vzz is the tensor's principal value of largest size. A coupling is the size of eQVzz/h, for the isotope's tabulated quadrupole moment Q (Stone, IAEA, INDC(NDS)-0833, 2021).", "The gradients are those of the magnetic state, whose order, uneven filling of the orbitals or slight distortion can give a site a gradient or an asymmetry that the structure's symmetry forbids. Where it makes a site's atoms differ, the largest is given. An NQR line leaves out the hyperfine field of that order, which would split it.", "The remaining notes are on the crystal's structure and ground state.", "r²SCAN can give a metal moments that are too large, or that the real one lacks, and can choose the wrong order."], "caution": "Some of these results are doubtful; see the notes after them.", "values": {"sites": {"Sr": {"Vzz_1e21_V_per_m2": 2.06, "asymmetry": 0.0, "isotope": "87Sr", "quadrupole_coupling_size_MHz": 15.2, "highest_NQR_line_MHz": 2.53}, "Mn": {"Vzz_1e21_V_per_m2": 12.5, "asymmetry": 0.0, "isotope": "55Mn", "quadrupole_coupling_size_MHz": 99.6, "highest_NQR_line_MHz": 29.9}, "Zn": {"Vzz_1e21_V_per_m2": -1.05, "asymmetry": 0.0, "isotope": "67Zn", "quadrupole_coupling_size_MHz": 3.09, "highest_NQR_line_MHz": 0.926}, "As": {"Vzz_1e21_V_per_m2": 1.17, "asymmetry": 0.0, "Vzz_axis": "along c", "isotope": "75As", "quadrupole_coupling_size_MHz": 8.82, "highest_NQR_line_MHz": 4.41}, "O": {"Vzz_1e21_V_per_m2": 3.74, "asymmetry": 0.67, "isotope": "17O", "quadrupole_coupling_size_MHz": 2.31, "highest_NQR_line_MHz": 0.647}}}, "structure": {"cell": {"a": 4.136, "c": 18.596}, "sites": [["Sr", "4e", 0, 0, 0.4124], ["Mn", "2a", 0, 0, 0], ["Zn", "4d", 0, 0.5, 0.25], ["As", "4e", 0, 0, 0.1692], ["O", "4c", 0, 0.5, 0]], "relaxed_in": "r²SCAN", "starting_structure": "a calculated one from the Materials Project"}, "ground_state": {"method": "r²SCAN", "program": "dft", "energy_above_hull_meV_per_atom": 10, "magnetic_order": "antiferromagnetic"}, "notes_on_the_results": {"notes": ["By Löwdin's projections, As's p orbital along the axis of Vzz holds 1.49 electrons, and the two across it 1.47 each on average. These counts move charge from anions to cations, so they compare only between sites with like neighbours, and to about 0.03 electron. In our tests an imbalance of under 0.2 electron followed the gradient poorly.", "At Sr, Mn, Zn and O, a coarser mesh of k-points may change the gradient by up to a quarter, or by 0.04 × 10²¹ V/m² where it is small."]}, "run_times": {"this_property": ["r²SCAN single point with electric field gradients, 2 runs (18 atoms, spin-polarised): 19 s (288 k-points) and 24 s (576 k-points) on 16 vCPUs (AMD EPYC).", "r²SCAN single point (18 atoms, 288 k-points, spin-polarised): 30 s on 16 vCPUs (AMD EPYC).", "Together these used 19 vCPU-minutes."]}}